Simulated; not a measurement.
{"formula": "Sc6BiAs2Se3", "space_group": "C2/m", "property": "electric field gradients and quadrupole couplings", "method": {"name": "r²SCAN", "program": "dft", "known_error": "In our tests on 74 crystals, 83 quadrupole couplings of various elements lay typically 10% from the measured ones, and within 25% four times in five, though small ones can be far off."}, "notes": ["The gradients are for atoms at rest. Vzz is the tensor's principal value of largest size. A coupling is the size of eQVzz/h, for the isotope's tabulated quadrupole moment Q (Stone, IAEA, INDC(NDS)-0833, 2021, and for Bi arXiv:2503.19488). A site's number counts its element's sites in the structure's order. The gradients are calculated with harder PAW data than usual, which can change the gradients at elements other than Bi by about a tenth.", "Spin–orbit coupling is left out, which can move the gradients at and beside Bi. In our tests it moved some heavy elements' by next to nothing, and Bi's in Bi₂Se₃ by over half."], "caution": "Some of these results are doubtful; see the notes after them.", "values": {"sites": {"Sc1": {"Vzz_1e21_V_per_m2": 0.3, "asymmetry": 0.81, "isotope": "45Sc", "quadrupole_coupling_size_MHz": 1.62, "highest_NQR_line_MHz": 0.323}, "Sc2": {"Vzz_1e21_V_per_m2": -0.82, "asymmetry": 0.44, "isotope": "45Sc", "quadrupole_coupling_size_MHz": 4.36, "highest_NQR_line_MHz": 0.916}, "Sc3": {"Vzz_1e21_V_per_m2": 0.87, "asymmetry": 0.27, "isotope": "45Sc", "quadrupole_coupling_size_MHz": 4.62, "highest_NQR_line_MHz": 0.983}, "Bi": {"Vzz_1e21_V_per_m2": 4.27, "asymmetry": 0.77, "Vzz_axis": "along b", "isotope": "209Bi", "quadrupole_coupling_size_MHz": 43.6, "highest_NQR_line_MHz": 6.9}, "As": {"Vzz_1e21_V_per_m2": 0.61, "asymmetry": 0.93, "isotope": "75As", "quadrupole_coupling_size_MHz": 4.58, "highest_NQR_line_MHz": 2.6}, "Se1": {"Vzz_1e21_V_per_m2": 3.23, "asymmetry": 1.0}, "Se2": {"Vzz_1e21_V_per_m2": -2.33, "asymmetry": 0.61}}}, "structure": {"cell": {"a": 17.138, "b": 3.921, "c": 7.916, "beta": 103.06}, "sites": [["Sc", "4i", 0.1717, 0, 0.5765], ["Sc", "4i", 0.1741, 0, 0.1049], ["Sc", "4i", 0.4941, 0, 0.7294], ["Bi", "2a", 0, 0, 0], ["As", "4i", 0.3324, 0, 0.6634], ["Se", "2c", 0, 0, 0.5], ["Se", "4i", 0.336, 0, 0.166]], "relaxed_in": "r²SCAN", "starting_structure": "a calculated one from the Alexandria database"}, "ground_state": {"method": "r²SCAN", "program": "dft", "energy_above_hull_meV_per_atom": 40, "magnetic_order": "none"}, "notes_on_the_results": {"notes": ["At Bi, a coarser mesh of k-points changes the gradient by 7%.", "By Löwdin's projections, Bi's p orbital along the axis of Vzz holds 1.32 electrons, and the two across it 1.36 each on average. These counts move charge from anions to cations, so they compare only between sites with like neighbours, and to about 0.03 electron. In our tests an imbalance of under 0.2 electron followed the gradient poorly.", "At Sc1, Sc2, Sc3, As, Se1 and Se2, a coarser mesh of k-points may change the gradient by up to a quarter, or by 0.04 × 10²¹ V/m² where it is small.", "Where the asymmetry is near 1, Vzz's sign and axis say little."]}, "run_times": {"this_property": ["r²SCAN single point with electric field gradients, 2 runs (12 atoms, 800 eV cutoff): 27 s (405 k-points) and 54 s (756 k-points) on 16 vCPUs (AMD EPYC).", "r²SCAN single point (12 atoms, 405 k-points): 18 s on 16 vCPUs (AMD EPYC).", "Together these used 26 vCPU-minutes."]}}